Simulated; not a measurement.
{"formula": "TaCoP2", "space_group": "Pnma", "property": "optical response and colour of a metal", "method": {"name": "r²SCAN", "program": "dft", "known_error": "In our tests on 21 metals, its reflectance near 633 nm missed the measured one by 4 percentage points in the median, but by 19 to 28 in copper, TiN and AuAl₂, and in an earlier test by 38 in VN."}, "notes": ["The spectrum is that of independent particles, without local fields or spin–orbit coupling. The free electrons' damping isn't calculated, but taken as 0.1 eV. The transitions between bands are smeared by 0.1 eV, and their lifetimes, which would smooth peaks and dips, are left out.", "A reflectance is a flat surface's at normal incidence, and the colour is that of its mirror reflection in daylight. They and ε are means over polarisations. The film is free-standing and has that mean ε, and the sunlight is AM1.5G. The sphere is far smaller than the wavelength, and a value for a range is a mean over photon energy.", "The lowest plasmon is taken as the first energy at which ε₁ rises through zero with an ε₂ under 2, or under 5 if that zero is sharp. The strongest peak of energy loss can lie far higher. Over 8 eV ε₁ often grazes zero, so the plasmon can be many eV wide, and another zero could have counted. Its energy hasn't been tested against measurement.", "The remaining notes are on the crystal's structure and ground state.", "r²SCAN puts the magnetic metals Cr, Fe and Co too low in energy beside many of their compounds, so one that has been made can seem unstable, most of all where that element is among its competing phases."], "structure": {"cell": {"a": 5.324, "b": 3.322, "c": 12.107}, "sites": [["Ta", "4c", 0.0067, 0.25, 0.1718], ["Co", "4c", 0.0091, 0.25, 0.414], ["P", "4c", 0.1391, 0.25, 0.687], ["P", "4c", 0.2011, 0.25, 0.9637]], "relaxed_in": "r²SCAN", "starting_structure": "a guess, made by putting other elements into another crystal's structure, and relaxing or resizing it with learned potentials"}, "values": {"unscreened_plasma_energy_of_free_electrons_eV": 3.29, "least_unscreened_plasma_energy_over_polarisations_eV": 2.32, "polarisation_of_plasmon_and_onset": "along b", "lowest_plasmon_eV": 21.89, "interband_onset_eV": null, "reflectance_percent": {"450 nm": 45, "550 nm": 46, "633 nm": 45, "650 nm": 45}, "permittivity_at_633_nm": {"ε1": 9.7, "ε2": 16}, "interband_ε2": {"0.5 eV": 54, "0.75 eV": 34, "1 eV": 27, "1.25 eV": 19, "1.5 eV": 16, "2 eV": 16, "3 eV": 13, "5 eV": 14}, "colour_CIELAB": {"L*": 74, "a*": -1, "b*": 1, "C*": 2}, "sunlight_absorbed_by_an_opaque_piece_percent": 50, "daylight_through_a_10_nm_film_percent": 25, "width_of_hyperbolic_range_eV": 0.0, "absorption_of_a_small_sphere_in_water_um2_per_um3": {"400 to 700 nm": 12, "700 to 1350 nm": 5.9}, "mean_interband_ε2_from_800_to_2500_nm": 28}, "ground_state": {"method": "r²SCAN", "program": "dft", "energy_above_hull_meV_per_atom": 43, "magnetic_order": "none"}, "notes_on_the_results": {"notes": ["The free electrons' plasma energy is 3.29 eV (3.4 along a, 3.9 along b and 2.3 along c). The plasmon is given for light polarised along b, where the crystal conducts best. That polarisation's ε₁ first rises through zero at 1.71 eV, but with an ε₂ of 15 that is too damped to count as a plasmon. The lowest zero that is sharp, or has little loss, is the plasmon at 21.89 eV.", "For light polarised along b, the ε₂ of the transitions between bands is already over 1 at 0.3 eV, the lowest energy that is looked at, so no onset is given. A clear window, in which it stays under 1 just above the plasmon, is looked for only where the plasmon lies under 5 eV.", "The absorption of a small sphere of it in water has no strong, clear peak between 0.5 and 5 eV, but rises to 29 μm² per μm³ by 5 eV. The sphere's plasmon needs ε₁ near −3.5 and a small ε₂.", "From 0.59 eV to 1.71 eV, ε₁ is negative for one polarisation and positive for another, and that is the widest of several such stretches. But to count as hyperbolic it has to be larger in size than ε₂ in both, and no such range is 0.05 eV wide. Within that stretch it comes nearest at 1.20 eV, where ε is 4.7 + 19i along a, −10 + 28i along b and 6.3 + 16i along c."]}, "run_times": {"this_property": ["r²SCAN single point with independent-particle optics (16 atoms, 264 k-points, 132-point k-mesh for the optics, 189 bands, k·p interpolation between the k-points): 2.3 min on 4 vCPUs (AMD EPYC)."]}}